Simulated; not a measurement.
{"formula": "ZrNiRuIn", "space_group": "F-43m", "property": "orbital make-up of the electronic states", "method": {"name": "r²SCAN, with Löwdin's projections of the states", "program": "our DFT code", "known_error": "In our tests on 61 crystals, our DFT code and VASP agreed within 0.05 eV on a centre and 1 point on a share nine times in ten, but another choice of orbitals often changes a share by 10 to 60% of itself, and typically moves a centre by 0.1 eV, or by 0.3 for an early metal's d and 0.7 for a metal's p."}, "notes": ["Our DFT code projects the states on free atoms' orbitals, made orthogonal by Löwdin's method, and our own script averages over energy, so counts and shares are approximate.", "A shell's centre is the mean energy of the middle 80% of its filled states, over all its element's atoms, and its marks are the means around their 10% and 90% points. Its count includes its share of the bonds, so a formally empty shell has one too.", "Energies are from the Fermi level, and states are counted down to −12 eV, or −17 for Zr 4d, In 5s and In 5p. A shell may have gaps between its marks, so its centre is a mean and needn't be a level. Weight in a distant band can pull a mark far out, and the centre too.", "Densities of states are of both spins, and are converged to about 5%, except beside narrow peaks and in dips. Those at the Fermi level are averaged over about 0.1 eV, so beside a steep edge they take in its tail.", "The rest of the states lies in shells that aren't named, such as most elements' outer s, or in no orbital, as between the atoms. Most metals' empty p shells aren't projected on, so their neighbours' counts and shares take in part of that weight.", "These states are calculated without spin–orbit coupling, which would split In 5p."], "caution": "The crystal's structure or ground state is in some doubt; see the notes after the results.", "values": {"filled_shells": {"Zr 4d": {"electrons_per_atom": 3.0, "centre_eV": -2.75, "lower_mark_eV": -5.4, "upper_mark_eV": -0.8}, "Ni 3d": {"electrons_per_atom": 8.8, "centre_eV": -2.35, "lower_mark_eV": -3.4, "upper_mark_eV": -1.3}, "Ru 4d": {"electrons_per_atom": 7.5, "centre_eV": -2.28, "lower_mark_eV": -4.1, "upper_mark_eV": -1.1}, "In 5s": {"electrons_per_atom": 1.1, "centre_eV": -6.84, "lower_mark_eV": -8.1, "upper_mark_eV": -2.7}, "In 5p": {"electrons_per_atom": 2.4, "centre_eV": -3.39, "lower_mark_eV": -5.3, "upper_mark_eV": -0.9}}, "states_at_the_fermi_level_per_eV_per_atom": 0.59, "mean_states_per_eV_per_atom_in_ranges_from_the_fermi_level": {"−1.5 to 0 eV": 0.68, "−0.3 to 0 eV": 0.38, "0 to 0.3 eV": 0.84, "0 to 1.5 eV": 0.54}, "shares_at_the_fermi_level_percent": {"Ni 3d": 32, "Ru 4d": 26, "Zr 4d": 21, "In 5p": 13, "In 5s": 1, "the rest": 7}, "states_at_the_fermi_level_per_eV_per_atom_of_its_element": {"Zr 4d": 0.51, "Ni 3d": 0.76, "Ru 4d": 0.63, "In 5s": 0.019, "In 5p": 0.3}}, "structure": {"cell": {"a": 6.389}, "sites": [["Zr", "4a", 0, 0, 0], ["Ni", "4c", 0.25, 0.25, 0.25], ["Ru", "4d", 0.75, 0.75, 0.75], ["In", "4b", 0.5, 0.5, 0.5]], "relaxed_in": "r²SCAN", "starting_structure": "a calculated one from the Open Quantum Materials Database"}, "ground_state": {"method": "r²SCAN", "program": "our DFT code", "energy_above_hull_meV_per_atom": 80, "magnetic_order": "ferromagnetic", "kind_of_order_is_decided_in_this_method": false}, "notes_on_the_results": {"notes": ["Within 1.5 eV of the Fermi level the density of states, per eV and atom and averaged over about 0.1 eV, is highest (1.93) at the lower end of that range. Within 1.5 eV of the Fermi level it is lowest (0.11) at +1.20 eV.", "The remaining notes are on the crystal's structure and ground state.", "The magnetic order is undecided, since the lowest states are too close to rank with confidence. DFT often gives a metal weak moments that the real one lacks, so this one's may not be real."]}, "run_times": {"this_property": ["Our DFT code, r²SCAN single point with density of states (4 atoms, 10×10×10 k-mesh, 18×18×18 k-mesh for the density of states, spin-polarised): 71 s on 4 vCPUs (Intel Xeon)."]}}